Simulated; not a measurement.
{"formula": "CaMgPt2P2", "space_group": "Pmc2_1", "property": "Bader charges", "method": {"name": "r²SCAN, with Bader's analysis of the density", "program": "our DFT code", "known_error": "In our tests on over 100 crystals, our DFT code's and VASP's mean charges of an element differed by 0.01 e in the median, and by about 0.3 e at most, in perchlorates, where our DFT code's match a calculation with all the electrons."}, "notes": ["Sites are numbered by element in the order of the structure's list, and are given only where an element's atoms differ by 0.05 e or more.", "A Bader charge is not an oxidation state: in a salt it's usually smaller, and in an alloy it also counts how the atoms share the space.", "Our own script averages the atoms' charges, and gives any maximum of the density on a bond between two like atoms of a non-metal or metalloid to those atoms.", "Electrons between the atoms, as in an electride, count as an atom's unless the density has a maximum there.", "The values leave out spin–orbit coupling."], "values": {"mean_charges_e": {"Ca": 1.44, "Mg": 1.67, "Pt": -0.88, "P": -0.67}, "charges_of_unlike_sites_e": {"P1": -0.53, "P2": -0.82}, "mean_basin_volumes_Å3": {"Ca": 12.7, "Mg": 6.2, "Pt": 24.7, "P": 20.7}}, "structure": {"cell": {"a": 4.146, "b": 8.279, "c": 6.394}, "sites": [["Ca", "2a", 0, 0.1363, 0], ["Mg", "2a", 0, 0.413, 0.4386], ["Pt", "2b", 0.5, 0.1779, 0.3662], ["Pt", "2b", 0.5, 0.3428, 0.7443], ["P", "2b", 0.5, 0.0672, 0.6941], ["P", "2b", 0.5, 0.3911, 0.1158]], "relaxed_in": "r²SCAN", "starting_structure": "a calculated one, made by putting other elements into a structure from the Materials Project or the Crystallography Open Database and relaxing it with the learned potential PET-OMat"}, "ground_state": {"method": "r²SCAN", "program": "our DFT code", "energy_above_hull_meV_per_atom": 2, "magnetic_order": "none"}, "run_times": {"this_property": ["Our DFT code, r²SCAN single point with Bader charges (12 atoms, 400 k-points): 55 s on 4 vCPUs (AMD EPYC)."]}}